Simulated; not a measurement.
{"formula": "Na2SnSiO4(CO3)", "space_group": "P2_1/m", "property": "spin–orbit splittings at the band edges", "method": {"name": "r²SCAN with spin–orbit coupling", "program": "dft", "known_error": "In our tests on 11 semiconductors with no atom heavier than tellurium, r²SCAN's split-off energies were typically 5% under the measured ones (in Carrier and Wei, arXiv:cond-mat/0403409), while its gaps are usually too narrow, and its spin splittings have had only one test against measurement (Sakano et al., arXiv:1205.3005)."}, "notes": ["The bands, and so the gap, were made self-consistent with spin–orbit coupling, with no atom moved.", "The crystal has an inversion, which with time reversal keeps every level twofold, so no band's spins are split.", "The remaining notes are on the crystal's structure and ground state.", "The gap in r²SCAN is typically 20 to 30% too narrow, by our tests."], "structure": {"cell": {"a": 5.246, "b": 6.63, "c": 9.069, "beta": 91.2}, "sites": [["Na", "4f", 0.2392, 0.0081, 0.2757], ["Sn", "2e", 0.2068, 0.25, 0.8597], ["Si", "2e", 0.7121, 0.25, 0.0753], ["C", "2e", 0.2754, 0.25, 0.5776], ["O", "2e", 0.049, 0.25, 0.6336], ["O", "2e", 0.3188, 0.25, 0.4437], ["O", "2e", 0.3987, 0.25, 0.0549], ["O", "2e", 0.4617, 0.25, 0.6789], ["O", "2e", 0.8333, 0.25, 0.9109], ["O", "4f", 0.1957, 0.5527, 0.8332]], "relaxed_in": "r²SCAN", "starting_structure": "a calculated one from the Materials Project"}, "values": {"r²SCAN_gap_without_the_coupling_eV": 4.05, "r²SCAN_gap_with_the_coupling_eV": 4.05, "valence_top_at": "Γ", "conduction_bottom_at": "Γ", "valence_spin_splitting_meV": 0, "valence_spin_splitting_coefficient_α_eV_Å": 0, "conduction_spin_splitting_meV": 0, "conduction_spin_splitting_coefficient_α_eV_Å": 0}, "ground_state": {"method": "r²SCAN", "program": "dft", "energy_above_hull_meV_per_atom": 26, "magnetic_order": "none"}, "notes_on_the_results": {"notes": ["Without the coupling, the valence edge at Γ has three levels within 159 meV. With it, the second pair of levels there lies 71 meV lower than the first, and the third 159 meV lower. The closest fit to one threefold level has a split-off energy of 7.5 meV. That doesn't count as a value, since unrelated levels can fit so small an energy by chance.", "Without the coupling, the conduction edge isn't a threefold level that lies clear of the other bands, so it gets no split-off energy."]}, "run_times": {"this_property": ["r²SCAN+SOC single point with band energies (24 atoms, 36 k-points, with a search for the band edges over many further k-points): 17 s on 16 vCPUs (Intel Xeon)."]}}